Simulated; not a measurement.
{"formula": "SnNbF7", "space_group": "P2_1/m", "property": "Seebeck coefficient against doping and temperature", "of": {"carriers": "holes"}, "method": {"name": "Boltzmann equation at a constant relaxation time, on HSE06's bands with spin–orbit coupling, as our own script fitted them to its levels and r²SCAN's", "program": "The DFT code and BoltzTraP2 26.3.1", "known_error": "In our only tests with gaps over 1 eV in r²SCAN, on three oxides and TiCoSb, whose gaps reach 2.2 eV, it fell short of all 14 measured coefficients, typically by a third."}, "notes": ["BoltzTraP2 interpolated the bands from 309 k-points that symmetry leaves distinct, and misses further points near the edges by about 1 meV.", "Each mass is that of one parabolic band with as many holes and the same conductivity or Seebeck coefficient.", "The values without an axis are for grains of all orientations side by side. In so low a symmetry the axes are the conductivity's principal ones, which are found anew at each doping and temperature.", "While one sign of carrier conducts, the coefficient depends on how the relaxation time changes with energy, and not on its length. The second set of values has scattering in proportion to the density of states, which in doped crystals missed measurements by more, nearly always falling short, and sometimes had the wrong sign.", "Doping only moves the Fermi level in the static crystal's bands, which is crude at 10²¹ per cm³. Phonon drag and polarons are left out, and whether the crystal can be so doped or so heated isn't calculated.", "The remaining notes are on the crystal's structure and ground state.", "The gap of a halide in r²SCAN+rVV10 is typically 25 to 35% too narrow, by our tests."], "caution": "Some of these results are doubtful; see the notes after them.", "values": {"net_doping_per_cm3": [1e+18, 1e+19, 1e+20, 1e+21], "seebeck_coefficient_microvolt_per_K": {"300 K": [746, 548, 350, 155], "600 K": [795, 597, 398, 197], "900 K": [815, 616, 418, 216]}, "seebeck_coefficient_with_scattering_by_density_of_states_microvolt_per_K": {"300 K": [734, 536, 341, 160], "600 K": [798, 599, 401, 201], "900 K": [819, 621, 422, 220]}, "seebeck_coefficient_by_axis_microvolt_per_K": {"best conducting": {"300 K": [731, 533, 335, 143], "600 K": [783, 585, 386, 186], "900 K": [836, 638, 439, 236]}, "second": {"300 K": [777, 578, 380, 181], "600 K": [820, 622, 423, 219], "900 K": [804, 605, 406, 205]}, "third": {"300 K": [739, 540, 342, 142], "600 K": [777, 579, 380, 177], "900 K": [795, 596, 397, 194]}}, "conductivity_over_relaxation_time_1e18_per_ohm_m_s": {"300 K": [0.0068, 0.068, 0.68, 6.8], "600 K": [0.0066, 0.066, 0.66, 6.5], "900 K": [0.0061, 0.061, 0.61, 6.0]}, "conductivity_over_relaxation_time_by_axis_1e18_per_ohm_m_s": {"best conducting": {"300 K": [0.0092, 0.092, 0.91, 8.5], "600 K": [0.0079, 0.079, 0.79, 7.6], "900 K": [0.0074, 0.074, 0.74, 7.6]}, "second": {"300 K": [0.0059, 0.059, 0.6, 6.7], "600 K": [0.0072, 0.072, 0.72, 7.6], "900 K": [0.007, 0.07, 0.69, 6.7]}, "third": {"300 K": [0.0053, 0.053, 0.53, 5.1], "600 K": [0.0046, 0.046, 0.46, 4.4], "900 K": [0.0039, 0.039, 0.39, 3.7]}}, "fermi_level_below_the_valence_band_top_eV": {"300 K": [-0.16, -0.1, -0.04, 0.03], "600 K": [-0.37, -0.25, -0.13, 0.0], "900 K": [-0.59, -0.41, -0.23, -0.04]}, "conductivity_mass_in_electron_masses": {"300 K": [4.1, 4.1, 4.1, 4.2], "600 K": [4.3, 4.3, 4.3, 4.3], "900 K": [4.6, 4.6, 4.6, 4.7]}, "seebeck_mass_in_electron_masses": {"300 K": [7.1, 7.1, 7.0, 6.4], "600 K": [5.2, 5.2, 5.1, 4.7], "900 K": [4.0, 4.0, 4.0, 3.7]}, "highest_power_factor_over_relaxation_time_1e10_W_per_m_K2_s": {"300 K": 16, "600 K": 25, "900 K": 28}, "doping_at_that_power_factor_per_cm3": {"300 K": 9e+20, "600 K": 1e+21, "900 K": 1e+21}, "seebeck_coefficient_at_that_power_factor_microvolt_per_K": {"300 K": 168, "600 K": 197, "900 K": 216}, "gap_of_these_bands_eV": 4.41}, "structure": {"cell": {"a": 4.877, "b": 7.264, "c": 6.731, "beta": 93.69}, "sites": [["Sn", "2e", 0.0503, 0.25, 0.1698], ["Nb", "2e", 0.5428, 0.25, 0.7015], ["F", "2e", 0.3773, 0.25, 0.4175], ["F", "2e", 0.404, 0.25, 0.9849], ["F", "2e", 0.8494, 0.25, 0.5447], ["F", "4f", 0.2014, 0.571, 0.1486], ["F", "4f", 0.3193, 0.0399, 0.6942]], "relaxed_in": "r²SCAN+rVV10", "starting_structure": "a guess, made by putting other elements into another crystal's structure, and relaxing or resizing it with learned potentials"}, "ground_state": {"method": "r²SCAN+rVV10", "program": "dft", "energy_above_hull_meV_per_atom": 0, "magnetic_order": "none"}, "notes_on_the_results": {"notes": ["The bands are r²SCAN's, corrected by a fit to HSE06's own levels at 39 k-points. Near the edges the fit misses a point that is left out of it by about 1 meV, on average.", "The bands have a gap of 4.41 eV, against a gap of 3.50 eV in r²SCAN with spin–orbit coupling.", "Within 0.3 eV of their top, the valence bands have maxima at a point near k = (0.17, 0, −0.35) (2 valleys). Here k is in the reciprocal axes of the conventional cell. Valleys with a barrier of under 15 meV between them count as one.", "The highest power factor is sought among the dopings of 10¹⁷ to 10²¹ per cm³ that give the coefficient the carriers' own sign, and leave the Fermi level within 0.5 eV of the gap. At 600 and 900 K it is still rising at one of those limits."]}, "run_times": {"this_property": ["r²SCAN single point (18 atoms, 40 k-points): 11 s on 4 vCPUs (AMD EPYC).", "r²SCAN single point (18 atoms, 168 k-points): 10 s on 16 vCPUs (AMD EPYC).", "r²SCAN single point with band energies (18 atoms, 40 k-points, bands at 110 k-points): 13 s on 16 vCPUs (AMD EPYC).", "r²SCAN single point with band energies (18 atoms, 40 k-points, bands at 39 k-points): 12 s on 4 vCPUs (AMD EPYC).", "r²SCAN+SOC single point with band energies, 7 runs (18 atoms, 40 k-points): from 16 s (bands at 9 k-points) to 82 s (bands at 74 k-points) on 16 vCPUs, summing to 4.6 min.", "Gaussian-process model of a hybrid's correction to the bands, 3 runs: 1 s each on 4 vCPUs (AMD EPYC), summing to 3 s.", "HSE06+SOC single point with band energies, 2 runs (18 atoms, 16 k-points, light settings): 92 s (bands at 12 k-points) and 3.8 min (bands at 18 k-points) on 16 vCPUs (Intel Xeon).", "BoltzTraP2, band interpolation and Boltzmann transport (18 atoms, 6 bands, 309 irreducible k-points): 3 s on 4 vCPUs (AMD EPYC).", "BoltzTraP2, band interpolation and search for valleys (18 atoms, 6 bands, 309 irreducible k-points): 2 s on 4 vCPUs (AMD EPYC).", "Together these used 2.8 vCPU-hours."]}}